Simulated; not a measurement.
{"formula": "LaY2Ni6", "space_group": "P6/mmm", "property": "relaxed structure and formation energy", "method": {"name": "r²SCAN", "program": "dft", "known_error": "On magnetic metals in our tests, it missed measured formation enthalpies by 0.08 eV per atom and volumes by 2% on average. Its competing phases and elements may have used any of our builds. Put on one zero, their energies agreed within 0.13 meV per atom in nine of ten, but about one magnetic run in fifty ended in another state."}, "notes": ["A learned potential took the relaxation's first steps, and DFT finished it. No distortion of lower symmetry was looked for, except any that an order of spins or orbitals brings, so the crystal may be unstable against one.", "The hull is built from a list of measured and predicted phases of these elements, in the same method. Most of those were relaxed by a learned potential and then loosely by DFT, which in a few left the potential's cell as it was.", "In our tests the cohesive energies of 22 transition metals missed by 0.4 eV per atom on average, and a compound carries its elements' errors in proportion.", "The states at the Fermi level are averaged over about 0.1 eV.", "The formation energy is relative to double hcp La, hcp Y (ferromagnetic in r²SCAN, unlike the real metal; the moments lower that metal by about 40 meV per Y atom) and ferromagnetic fcc Ni.", "Our list of phases has no other structure of this formula, so none was compared."], "caution": "Some of these results are doubtful; see the notes after them.", "values": {"formation_energy_eV_per_atom": -0.307, "energy_above_hull_meV_per_atom": 35, "cohesive_energy_eV_per_atom": 4.76, "band_gap_eV": 0.0, "states_at_fermi_level_per_eV_per_atom": 0.4, "unenhanced_sommerfeld_coefficient_mJ_per_K2_per_mol_of_atoms": 0.94, "density_g_per_cm3": 6.96, "volume_Å3_per_atom": 17.74, "magnetic_order": "antiferromagnetic", "kind_of_order_is_decided_in_this_method": true, "net_moment_μB_per_formula_unit": 0.0, "dimensions_of_bonding": 3, "is_polar": false, "nearest_neighbours_Å": {"Ni–Ni": 2.26, "Y–Ni": 3.0, "La–Ni": 3.02}, "neighbours": {"La": "12 Ni at 3.02 Å and 2 La at 3.88 Å", "Y": "12 Ni at 3.00 Å", "Ni": "3 Ni (1 at 2.26 and 2 at 2.31 Å), 4 Y at 3.00 Å and 2 La at 3.02 Å"}, "shortest_distances_of_other_pairs_Å": {"Y–Y": 3.88, "La–Y": 3.98}, "lowest_mixture_of_other_formulas": [{"formula": "Y15Ni32", "space_group": "F-43m", "share_of_atoms": 0.696, "formation_energy_eV_per_atom": -0.371, "structure_is_from": "the Materials Project"}, {"formula": "La7Ni16", "space_group": "I-42m", "share_of_atoms": 0.208, "formation_energy_eV_per_atom": -0.278, "structure_is_from": "the Materials Project"}, {"formula": "LaNi", "space_group": "Cmcm", "share_of_atoms": 0.096, "formation_energy_eV_per_atom": -0.264, "structure_is_from": "the Materials Project"}], "energy_above_that_mixture_meV_per_atom": 35}, "structure": {"cell": {"a": 6.889, "c": 3.884}, "sites": [["La", "1a", 0, 0, 0], ["Y", "2c", "1/3", "2/3", 0], ["Ni", "6k", 0.3359, 0, 0.5]], "relaxed_in": "r²SCAN", "before_relaxation": {"source": "a calculated one from the Alexandria database", "space_group": "P6/mmm", "cell": {"a": 7.002, "c": 3.814}, "sites": [["La", "1a", 0, 0, 0], ["Y", "2c", "1/3", "2/3", 0], ["Ni", "6k", 0.3357, 0, 0.5]]}}, "notes_on_the_results": {"notes": ["DFT often gives a metal weak moments that the real one lacks, so this one's may not be real."]}, "run_times": {"relaxation_and_ground_state": ["The learned potential PET-OMat, first guess at the structure, which DFT may not use (9 atoms): 9 s on 4 vCPUs (AMD EPYC).", "r²SCAN single point, 13 runs: from 7 s (9 atoms, 225 k-points, light settings) to 31 s (9 atoms, 225 k-points, spin-polarised, light settings) on 4 vCPUs (AMD EPYC), summing to 4.3 min.", "r²SCAN single point (18 atoms, 7×7×7 k-mesh, spin-polarised): 24 s on 16 vCPUs (AMD EPYC).", "r²SCAN relaxation, 4 runs (spin-polarised): from 14 s (9 atoms, 360 k-points, 6 steps) to 32 s (18 atoms, 7×7×7 k-mesh, 4 steps) on 16 vCPUs (AMD EPYC), summing to 82 s.", "r²SCAN single point, 3 runs (spin-polarised, light settings): from 34 s (18 atoms, 5×5×5 k-mesh) to 2.1 min (9 atoms, 225 k-points) on 4 vCPUs (AMD EPYC), summing to 3.5 min.", "r²SCAN single point, 3 runs (spin-polarised, light settings): from 37 s (18 atoms, 180 k-points) to 3.2 min (36 atoms, 108 k-points) on 16 vCPUs (AMD EPYC), summing to 5.0 min.", "r²SCAN single point with band energies (18 atoms, 7×7×7 k-mesh, bands at 88 k-points, spin-polarised): 41 s on 16 vCPUs (AMD EPYC).", "Together these used 2.5 vCPU-hours."]}}